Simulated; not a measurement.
{"formula": "CeO2", "space_group": "Fm-3m", "property": "a dopant's or impurity's charge states, levels and formation energy", "of": {"defect": "P on Ce's site"}, "series": ["Guests on Ce's site in CeO2 (Fm-3m)", "P on Ce's site in different crystals"], "results": {"r²SCAN": {"method": {"name": "r²SCAN supercell at one k-point, searched from several starting structures in PBEsol, corrected for its size, and set against HSE06's band edges, with the energies of the states that are stable or nearly so from a larger supercell of 117 atoms", "program": "VASP 6.6.1 for the supercells and the alignment of the band edges, and our DFT code for the host's permittivities, gap in HSE06 and competing phases, with our own scripts for the search, the relaxations and the size correction", "known_error": "As it's run here, 16 levels of single donors were 0.12 eV from measured ones on average, or 39% of their mean depth. It gave no value for 4 more, which may be the harder ones. The tests of the method as it's run here weren't blind: the calculation, and our rules for which values count, were refined after results on those cases had been seen, though nothing was fitted to them. With earlier builds and no larger supercell, a blind test missed our pass mark on 20 donors, whose depths were 0.15 eV from measured ones on average (75% of the mean depth). Formation energies were checked only for 8 interstitial 3d metals in Si, and were 0.43 eV (16%) from measured ones on average, and mostly too low.", "formation_energies": "They are VASP's, all lowered by 0.03 eV, which is our DFT code's difference from it on single points at a charge of +1, each with its own elements. That is because VASP's PAW files here are lighter."}, "values": {"host_band_gap_in_HSE06_eV": 3.63, "stable_charges": [1], "further_charges_may_be_stable": true, "transition_levels": [], "formation_energy_with_fermi_level_at_valence_band_top_eV": {"+1": 0.4}, "formation_energy_with_fermi_level_in_mid_gap_eV": 2.21, "growth_for_these_energies": {"favours_the_defect": "most", "chemical_potentials_from_elements_at_0_K_eV": {"P": -1.75, "Ce": -4.6}, "in_equilibrium_with": ["solid CePO₄ from the Materials Project"]}}, "bader_charges": {"method": "Bader's partition of r²SCAN's density in our DFT code, on VASP's structures and spins, in units of e. They are usually much smaller than formal charges.", "by_the_cell's_charge": {"+1": {"guest": 3.86, "atom_that_it_replaces": 2.41, "nearest_neighbours": [{"element": "O", "count": 4, "mean_charge": -1.52, "in_the_perfect_crystal": -1.2}]}}}, "second_code": {"method": "Our DFT code repeated the stable states in r²SCAN as single points on VASP's structures and spins, with its own PAW files and its own energies of the elements. It then searched each for a lower electronic state, with the spin free and the atoms held. The structures, the band edges, any change in a larger supercell and any hydrogen-like estimate are taken from the first calculation, so those aren't checked. For a localised carrier only the closed shell at its structure was repeated, since its energy is taken from that.", "formation_energy_from_the_elements_in_mid_gap": {"VASP_eV": 5.09, "dft_eV": 5.06, "difference_as_percent": -0.6}, "search_by_charge": {"+1": "It found no state more than 0.05 eV lower."}}}, "HSE06": {"method": {"name": "HSE06 supercell at one k-point, with the atoms relaxed from where r²SCAN left them after a search in PBEsol, and corrected for its size, with r²SCAN's changes of energy in a larger supercell of 117 atoms", "program": "Our DFT code, after the semilocal runs in VASP 6.6.1, with our own scripts for the search, the relaxations and the size correction", "known_error": "As it's run here, 19 levels of single donors were 0.10 eV from measured ones on average, or 32% of their mean depth. It gave no value for 1 more, which may be the harder ones. The tests of the method as it's run here weren't blind: the calculation, and our rules for which values count, were refined after results on those cases had been seen, though nothing was fitted to them. With an earlier build of VASP, no larger supercell and the atoms held, a blind test missed our pass mark on 20 donors, whose depths were 0.13 eV from measured ones on average (59% of the mean depth)."}, "values": {"host_band_gap_eV": 3.63, "stable_charges": null, "transition_levels": [{"charges": "+1/0", "above_valence_band_eV": null, "below_conduction_band_eV": null}]}}, "DD-RSH-CAM": {"method": {"name": "DD-RSH-CAM supercell at one k-point, with the atoms relaxed from where r²SCAN left them after a search in PBEsol, and corrected for its size, with r²SCAN's changes of energy in a larger supercell of 117 atoms", "program": "Our DFT code, after the semilocal runs in VASP 6.6.1, with our own scripts for the search, the relaxations and the size correction", "known_error": "As it's run here, 20 levels of single donors were 0.15 eV from measured ones on average, or 50% of their mean depth, and mostly too deep. The tests of the method as it's run here weren't blind: the calculation, and our rules for which values count, were refined after results on those cases had been seen, though nothing was fitted to them. With an earlier build of VASP, no larger supercell and the atoms held, a blind test missed our pass mark on 17 donors, whose depths were 0.19 eV from measured ones on average (79% of the mean depth)."}, "values": {"host_band_gap_eV": 5.13, "stable_charges": null, "transition_levels": [{"charges": "+1/0", "above_valence_band_eV": null, "below_conduction_band_eV": null}]}}}, "agreement": "This defect has settled charges or levels only in r²SCAN, so no other functional confirms them.", "formation_energy_from_the_elements_in_mid_gap": {"about": "The guest comes from its element at 0 K, and any atom that it replaces returns to its own, so no compound limits their chemical potentials. The Fermi level is in the middle of HSE06's gap, and each method has its own lowest charge there. The elements have r²SCAN's structures and magnetic orders in each method, but for weak moments and moves worth under 0.05 eV, and any change that r²SCAN found in a larger supercell is added in each. Unless it's noted otherwise, the r²SCAN and rev-vdW-DF2 values are VASP's, shifted by our DFT code's difference from it on single points in r²SCAN. The HSE06 value comes from the same code and supercells as its levels, with no dispersion forces. The rev-vdW-DF2 value comes from single points in VASP on r²SCAN's structures and spins, at each charge within 0.5 eV of the lowest in r²SCAN. HSE06's and rev-vdW-DF2's formation energies haven't been checked against measurements. HSE06's value rests on elemental Ce, and a hybrid is poorly suited to a metal with partly filled d bands.", "r²SCAN": {"program": "VASP, shifted towards our DFT code", "charge": 1, "energy_eV": 5.06}, "HSE06": {"program": "our DFT code", "charge": 1, "energy_eV": 4.73, "by_charge_with_fermi_level_at_valence_band_top_eV": {"+1": 2.92}}, "rev-vdW-DF2": {"program": "VASP, shifted towards our DFT code", "charge": 1, "energy_eV": 5.38}, "agreement": {"on_the_sign": "they agree", "spread_eV": 0.65}}, "explaining_quantities": {"about": "These are for the first supercell, and the charges that came out stable, except those whose energy is only an estimate. Each functional relaxes from the last one's structure, and stops once it's predicted to gain under 8 meV more (16 in r²SCAN, after its first step), so distances may be a few hundredths of an Å off its own minimum, or still the last one's. One k-point can split bonds that should be equal, by as much as 6% for a soft centre in a narrow gap, and so a splitting of that size doesn't show a real distortion. A guest's move off its site may be false too. Orbitals are Kohn–Sham ones at the supercell's one k-point, which misses the band edges, and count from that functional's own valence-band top with no correction for the cell's charge, so they aren't transition levels. The nearest atoms needn't all be bonded.", "host_band_edges_on_r²SCAN's_structure_with_the_mean_potentials_aligned": {"r²SCAN": {"valence_band_top_eV": 0.0, "conduction_band_bottom_eV": 2.16}, "HSE06": {"valence_band_top_eV": -0.56, "conduction_band_bottom_eV": 3.07}}, "host_static_permittivity_in_r²SCAN_principal_values": [28.2, 28.2, 28.2], "r²SCAN": {"moments_and_shares": "within VASP's atomic spheres", "nearest_atoms_of_the_replaced_atom_Å": {"O": [2.35, 2.35, 2.35, 2.35, 2.35, 2.35, 2.35, 2.35]}, "by_charge": {"+1": {"nearest_atoms_Å": {"O": [1.57, 1.57, 1.57, 1.57, 2.85, 2.85, 2.86, 2.86]}, "guest_off_its_site_Å": 0.0, "largest_move_of_a_host_atom_Å": 0.79, "the_cell's_moment_μB": 0, "highest_filled_orbital": {"eV": -0.03, "percent_on_the_guest": 0}, "lowest_empty_orbital": {"eV": 2.22, "percent_on_the_guest": 0}}, "0": {"is_settled": false, "nearest_atoms_Å": {"O": [1.57, 1.57, 1.57, 1.57, 2.86, 2.86, 2.86, 2.86]}, "guest_off_its_site_Å": 0.0, "largest_move_of_a_host_atom_Å": 0.79, "percent_of_the_trapped_carrier_on_the_guest": 0}}}, "HSE06": {"moments_and_shares": "Hirshfeld's and Voronoi's, in our DFT code", "nearest_atoms_of_the_replaced_atom_Å": {"O": [2.35, 2.35, 2.35, 2.35, 2.35, 2.35, 2.35, 2.35]}, "by_charge": {"+1": {"is_settled": false, "nearest_atoms_Å": {"O": [1.57, 1.57, 1.57, 1.57, 2.92, 2.92, 2.92, 2.92]}, "guest_off_its_site_Å": 0.0, "largest_move_of_a_host_atom_Å": 0.78, "the_cell's_moment_μB": 0, "highest_filled_orbital": {"eV": -0.1, "percent_on_the_guest": 0}, "lowest_empty_orbital": {"eV": 3.74, "percent_on_the_guest": 0}}, "0": {"is_settled": false, "nearest_atoms_Å": {"O": [1.57, 1.57, 1.57, 1.57, 2.92, 2.92, 2.92, 2.92]}, "guest_off_its_site_Å": 0.0, "largest_move_of_a_host_atom_Å": 0.79, "the_cell's_moment_μB": 1, "moment_on_the_guest_μB": 0.0, "highest_filled_orbital": {"eV": 2.22, "percent_on_the_guest": 0}, "lowest_empty_orbital": {"eV": 3.39, "percent_on_the_guest": 0}}}}, "DD-RSH-CAM": {"moments_and_shares": "Hirshfeld's and Voronoi's, in our DFT code", "nearest_atoms_of_the_replaced_atom_Å": {"O": [2.35, 2.35, 2.35, 2.35, 2.35, 2.35, 2.35, 2.35]}, "by_charge": {"+1": {"is_settled": false, "nearest_atoms_Å": {"O": [1.56, 1.56, 1.56, 1.56, 2.95, 2.95, 2.95, 2.95]}, "guest_off_its_site_Å": 0.0, "largest_move_of_a_host_atom_Å": 0.8, "the_cell's_moment_μB": 0, "highest_filled_orbital": {"eV": -0.12, "percent_on_the_guest": 0}, "lowest_empty_orbital": {"eV": 5.24, "percent_on_the_guest": 0}}, "0": {"is_settled": false, "nearest_atoms_Å": {"O": [1.56, 1.56, 1.56, 1.56, 2.95, 2.95, 2.95, 2.95]}, "guest_off_its_site_Å": 0.0, "largest_move_of_a_host_atom_Å": 0.8, "the_cell's_moment_μB": 1, "moment_on_the_guest_μB": 0.0, "highest_filled_orbital": {"eV": 1.13, "percent_on_the_guest": 0}, "lowest_empty_orbital": {"eV": 4.77, "percent_on_the_guest": 0}}}}}, "structure": {"host": {"relaxed_in": "r²SCAN", "relaxed_by": "our DFT code", "cell": {"a": 5.438}, "sites": [["Ce", "4a", 0, 0, 0], ["O", "8c", 0.25, 0.25, 0.25]], "starting_structure": "a measured one from the Crystallography Open Database"}, "defect_in_r²SCAN": {"supercell_vectors_Å": [[-2.719, 5.438, 8.156], [8.156, 5.438, 2.719], [-8.156, 5.438, -2.719]], "the_16_nearest_atoms_from_the_guest_by_charge_Å": {"+1": [["O", 0.93, 0.89, 0.9], ["O", -0.92, 0.89, -0.9], ["O", -0.9, -0.9, 0.92], ["O", 0.9, -0.9, -0.92], ["O", -1.62, 1.67, 1.65], ["O", 1.62, 1.67, -1.66], ["O", 1.65, -1.68, 1.61], ["O", -1.65, -1.68, -1.62], ["Ce", -2.7, 2.72, 0.07], ["Ce", 2.7, 2.72, -0.07], ["Ce", 0.07, -2.73, 2.69], ["Ce", -0.07, -2.73, -2.7], ["Ce", 2.72, -0.09, 2.73], ["Ce", -2.73, 0.08, 2.72], ["Ce", -2.72, -0.09, -2.73], ["Ce", 2.73, 0.08, -2.73]], "0, not settled": [["O", -0.93, 0.9, -0.89], ["O", 0.93, 0.9, 0.89], ["O", -0.89, -0.89, 0.94], ["O", 0.89, -0.9, -0.93], ["O", 1.66, -1.68, 1.62], ["O", 1.61, 1.68, -1.67], ["O", -1.67, -1.68, -1.62], ["O", -1.62, 1.68, 1.66], ["Ce", 2.69, 2.72, -0.08], ["Ce", -2.69, 2.72, 0.08], ["Ce", 0.08, -2.72, 2.69], ["Ce", -0.08, -2.72, -2.7], ["Ce", -2.73, 0.08, 2.72], ["Ce", 2.73, -0.08, 2.73], ["Ce", 2.73, 0.08, -2.73], ["Ce", -2.73, -0.08, -2.73]]}}}, "notes": {"on all the methods": ["Charges from +1 to −1 were calculated, in a supercell of 60 atoms whose images lie 10.2 Å apart. There, at one mean-value k-point, away from Γ, VASP relaxed 23 defect structures with PBEsol, and then, with r²SCAN, the best at each charge that the defect held. A relaxation stops, often at its first step in the second functional, once it is predicted to gain under 4 meV more in the first or 8 meV in the second (16 after its first step), and that gain is counted. One that runs out of steps may have up to 50 meV left. The size correction (after Kumagai and Oba) uses a static permittivity of 28. Of the structures in PBEsol, 12 began from random distortions, at a charge of +1. Where PBEsol left other forms near the best there, the lowest few were relaxed in r²SCAN too. Last, one in PBEsol began from the best structure of a nearby charge. That stage found no clearly lower state that is counted. Since the first supercell's size can decide between close structures, one more of them, at a charge of +1, was relaxed in r²SCAN in a larger one too. No clearly lower state came of that.", "Much of the conduction-band bottom lies on Ce, whose 4f levels r²SCAN misplaces, so the defect's levels are less sure than usual.", "Only the nearest neighbours are listed, so longer bonds may be left out.", "Every value leaves out spin–orbit coupling, which in r²SCAN narrows the host's gap by 0.07 eV (3%).", "The host was relaxed with its symmetry kept. On a coarser k-mesh that both codes took, VASP's gap with the supercell's PAW files differs from our DFT code's in HSE06 by −0.149 eV (−4.1%), and in DD-RSH-CAM by −0.248 eV (−4.8%). The conduction-band bottom is set by our DFT code's gap, so depths below it from VASP's cells would change by as much against VASP's own.", "DD-RSH-CAM's share of exact exchange comes from the electronic permittivity in r²SCAN, and wasn't made self-consistent. Fitted to the screening in the random-phase approximation on r²SCAN's bands, its inverse range is 1.46 Å⁻¹.", "The search can still miss a lower structure. In 91 settled defects of a random sample, twelve further random starting structures at each charge that they held lowered the least energy at some Fermi level by over 0.1 eV in 11, in r²SCAN's first supercell. The median of those falls was 0.4 eV (17% of the gap), and the largest 1.9 eV. Counting unstable charges too, 27 of 424 states fell by over 0.1 eV. This record's values include no such further random structures.", "To scale any error here, 0.1 eV is 2.8% of this crystal's gap in HSE06. The tests and other runs of ours that the methods' notes cite mostly used earlier builds of the programs."], "on r²SCAN": ["Aligned by the mean electrostatic potential, HSE06's valence-band top lies 0.56 eV below r²SCAN's, and its conduction-band bottom 0.91 eV above r²SCAN's, whose gap is 2.16 eV with the supercell's settings. Unless it is said below, a deep level stays put while those edges move, so its depth changes by that edge's shift.", "With r²SCAN, VASP also relaxed the states that are stable or nearly so in a larger supercell, of 117 atoms whose images lie 12.8 Å apart, and corrected them likewise. That changed their energies by +0.20 eV at +1 and +0.28 eV at 0 with the electron trapped. The results include those changes, while the structures and the relaxation that follows a capture are the first cell's. Any other charge takes the change of the nearest one that was repeated without a trapped carrier. Counting from the valence-band top, the first cell alone gave (+1/0) at 3.17 eV. Not all of that is settled. A still larger cell might move the formation energy by up to as much again, either way.", "It isn't known whether the defect can turn negative.", "At a charge of +1, it has 4 O at 1.57 Å, where Ce had 8 O at 2.35 Å (of which 4 O are now 2.86 Å away), and 4 O atoms have moved 0.8 Å towards the defect's site. At a charge of 0 the defect has the localised electron. 91% of its orbital is on one Ce. The Ce's 8 bonds to O, of 2.33 to 2.42 Å, lengthen by 0.06 Å.", "The following capture's numbers are only for information, and aren't settled, since the energy of one of its two charges isn't. At a charge of 0 the defect can capture a hole from the valence-band top, which frees 3.25 eV. The atoms then move, by 0.9 amu^½ Å in mass-weighted distance, and give 0.52 eV to phonons, so the emission peaks at 2.72 eV. Of that relaxation, 0.23 eV is the correction for the cell's size, mostly for the ions' polarisation beyond it. The motion and its forces are only those within the cell. By the forces that set off that motion, the phonons' mean energy is 61 meV, and so the Huang–Rhys factor is 8.6. That makes the band 0.42 eV wide at half its height in the cold, and 0.46 eV at 300 K. The two states' parabolas cross 3.5 eV up, which is the classical barrier to capture without light. Any error in HSE06's gap passes into these energies.", "An electron traps itself beside it by 0.38 eV, and in the perfect crystal by 0.25 eV, so the defect hardly binds it, and the energy and levels at a charge of 0 aren't counted.", "These numbers aren't settled, and are only for information. With the Fermi level at the valence-band top, the formation energy came out at 3.65 eV at a charge of 0 and 8.26 eV at −1. A localised carrier's energy is from an orbital of the distorted cell without it, and moves with its band edge from r²SCAN to HSE06. Counted from the valence-band top, the runs put the level (+1/0) at 3.25 eV.", "O₂ is taken as no richer than at 1000 K and 1 bar, and all else is at 0 K.", "HSE06 often makes so wide a gap too narrow, by a few tenths of an eV or, in the widest, by over 2 eV, so levels may lie further from one edge or both than is given, and one just inside the true gap may be missed. The edges' error also passes into the formation energies of charged states, and of those with a shallow or localised carrier.", "The chemical potentials rest on energies at 0 K in r²SCAN, by our DFT code, of the elements, the host and any competing phases, each relaxed within its symmetry and searched for lower magnetic states in small cells. Those phases were picked from lists of known and predicted crystals by earlier calculations and learned potentials' estimates, so one may have been missed. Unmeasured cells that seem to be only the host with a little of the guest weren't counted.", "The formation energy depends only on the difference between the two chemical potentials, and other pairs may give the same."], "on HSE06": ["Our DFT code then relaxed the perfect cell and three of the defect's structures in HSE06, on the same lattice. The perfect cell's atoms hardly moved. The valence-band top is the perfect cell's highest level, moved by HSE06's step from its k-point to the true top, and the gap of 3.6 eV is HSE06's by our DFT code.", "The study in r²SCAN has these doubts. An electron traps itself beside it by 0.38 eV, and in the perfect crystal by 0.25 eV, so the defect hardly binds it, and the energy and levels at a charge of 0 aren't counted. The hybrid started only from its structures, so a level beside a charge of 0 isn't settled here either.", "At each structure's end our DFT code searched for a lower electronic state, with the net spin free. The atoms were held in that search, so it can miss a state that is lower only once they have moved. For the states that count it found none more than 0.03 eV lower.", "With r²SCAN, VASP also relaxed the states that are stable or nearly so in a larger supercell, of 117 atoms whose images lie 12.8 Å apart, and corrected them likewise. That changed their energies by +0.20 eV at +1 and +0.28 eV at 0. HSE06 wasn't run in that cell, and its energies at those charges are given the same changes. Any other charge takes the change of the nearest one that was repeated without a trapped carrier. Where its own electron is spread and not trapped, that state takes the change of the one without it.", "As the Fermi level rises through the gap, the defect's charge seems to go from +1 to 0. (+1/0) isn't settled, and came out 2.97 eV above the valence-band top and 0.66 eV below the conduction-band bottom. No negative state was found to be stable in the gap (but no starting structure put a second electron into the first one's distortion).", "Counting from the valence-band top, the study from r²SCAN's energies, in the same gap, has (+1/0) at 3.25 eV. That study's energy at a charge of 0 isn't plain r²SCAN's, whose self-interaction tends to spread a carrier. The trapped electron's energy is taken from its orbital, as calculated in the same structure without that carrier. Not all of that study's levels are settled.", "At a charge of +1, it has 4 O at 1.57 Å, where Ce had 8 O at 2.35 Å (of which 4 O are now 2.92 Å away), and 4 O atoms have moved 0.8 Å towards the defect's site. At a charge of 0, with one unpaired electron and 94% of the atoms' spin on one Ce, it has 4 O at 1.57 Å, where Ce had 8 O at 2.35 Å (of which 4 O are now 2.92 Å away), and 4 O atoms have moved 0.8 Å towards the defect's site.", "The defect's own relaxation in HSE06 gained 0.12 eV at +1, 0.16 eV at 0 and 0.16 eV at −1. With self-interaction taken out, the study in r²SCAN traps an electron 0.38 eV from the conduction-band bottom, at a charge of 0. Methods can differ by half an eV or more on such a carrier, even on one structure.", "The following capture's numbers are only for information, and aren't settled, since its level isn't. At a charge of 0 the defect can capture a hole from the valence-band top, which frees 2.97 eV. The atoms then move, by 1.4 amu^½ Å in mass-weighted distance, and give 0.67 eV to phonons, so the emission peaks at 2.30 eV. Of that relaxation, 0.04 eV is the correction for the cell's size, mostly for the ions' polarisation beyond it. The motion and its forces are only those within the cell. By the forces that set off that motion, the phonons' mean energy is 62 meV, and so the Huang–Rhys factor is 11. That makes the band 0.48 eV wide at half its height in the cold, and 0.53 eV at 300 K. The two states' parabolas cross 2.0 eV up, which is the classical barrier to capture without light. Any error in HSE06's gap passes into these energies.", "HSE06 often makes so wide a gap too narrow, by a few tenths of an eV or, in the widest, by over 2 eV, so levels may lie further from one edge or both than is given, and one just inside the true gap may be missed."], "on DD-RSH-CAM": ["Our DFT code then relaxed the perfect cell and three of the defect's structures in DD-RSH-CAM, on the same lattice. The perfect cell's atoms hardly moved. The valence-band top is the perfect cell's highest level, moved by DD-RSH-CAM's step from its k-point to the true top, and the gap of 5.1 eV is DD-RSH-CAM's by our DFT code. DD-RSH-CAM's share of exact exchange falls from 100% at short range to 15% at long range, which is the inverse of the crystal's electronic permittivity, and is half way between at 0.3 Å. Where a band edge is made of f levels, DD-RSH-CAM's gap can be far too wide. In our tests of CeO₂ and ThO₂, whose f shells are empty, it is 5.0 and 7.3 eV, where HSE06 gives 3.6 and 6.1.", "The study in r²SCAN has these doubts. An electron traps itself beside it by 0.38 eV, and in the perfect crystal by 0.25 eV, so the defect hardly binds it, and the energy and levels at a charge of 0 aren't counted. The hybrid started only from its structures, so a level beside a charge of 0 isn't settled here either.", "At each structure's end our DFT code searched for a lower electronic state, with the net spin free. The atoms were held in that search, so it can miss a state that is lower only once they have moved. For the states that count it found none more than 0.03 eV lower.", "With r²SCAN, VASP also relaxed the states that are stable or nearly so in a larger supercell, of 117 atoms whose images lie 12.8 Å apart, and corrected them likewise. That changed their energies by +0.20 eV at +1 and +0.28 eV at 0. DD-RSH-CAM wasn't run in that cell, and its energies at those charges are given the same changes. Any other charge takes the change of the nearest one that was repeated without a trapped carrier. Where its own electron is spread and not trapped, that state takes the change of the one without it.", "As the Fermi level rises through the gap, the defect's charge seems to go from +1 to 0. (+1/0) isn't settled, and came out 3.36 eV above the valence-band top and 1.77 eV below the conduction-band bottom. No negative state was found to be stable in the gap (but no starting structure put a second electron into the first one's distortion).", "Counting from the valence-band top, the study from r²SCAN's energies, in HSE06's gap of 3.6 eV, has (+1/0) at 3.25 eV. That puts (+1/0) 0.38 eV below HSE06's conduction-band bottom. That study's energy at a charge of 0 isn't plain r²SCAN's, whose self-interaction tends to spread a carrier. The trapped electron's energy is taken from its orbital, as calculated in the same structure without that carrier. Not all of that study's levels are settled.", "At a charge of +1, it has 4 O at 1.56 Å, where Ce had 8 O at 2.35 Å (of which 4 O are now 2.95 Å away), and 4 O atoms have moved 0.8 Å towards the defect's site. At a charge of 0, with one unpaired electron and 98% of the atoms' spin on one Ce, it has 4 O at 1.56 Å, where Ce had 8 O at 2.35 Å (of which 4 O are now 2.95 Å away), and 4 O atoms have moved 0.8 Å towards the defect's site.", "The defect's own relaxation in DD-RSH-CAM gained 0.35 eV at +1, 0.46 eV at 0 and 0.39 eV at −1. With self-interaction taken out, the study in r²SCAN traps an electron 0.38 eV from the conduction-band bottom, at a charge of 0. Methods can differ by half an eV or more on such a carrier, even on one structure.", "The following capture's numbers are only for information, and aren't settled, since its level isn't. At a charge of 0 the defect can capture a hole from the valence-band top, which frees 3.36 eV. The atoms then move, by 1.6 amu^½ Å in mass-weighted distance, and give 0.80 eV to phonons, so the emission peaks at 2.57 eV. By the forces that set off that motion, the phonons' mean energy is 63 meV, and so the Huang–Rhys factor is 13. That makes the band 0.53 eV wide at half its height in the cold, and 0.57 eV at 300 K. The two states' parabolas cross 2.1 eV up, which is the classical barrier to capture without light. Any error in DD-RSH-CAM's gap passes into these energies."]}, "run_times": ["HSE06 single point, with a search for lower states, in our DFT code, 2 runs (60 atoms): 368 to 459 s each on 8 vCPUs (AMD EPYC, Intel Xeon).", "HSE06 relaxation, with a search for lower states, in our DFT code, 4 runs (60 atoms): 157 to 5,739 s each on 8 vCPUs (AMD EPYC, Intel Xeon).", "HSE06 band edges of the host in our DFT code (3 atoms): 9 s on 16 vCPUs (AMD EPYC).", "DD-RSH-CAM single point, with a search for lower states, in our DFT code, 2 runs (60 atoms): 268 to 804 s each on 8 vCPUs (AMD EPYC).", "DD-RSH-CAM relaxation, with a search for lower states, in our DFT code, 5 runs (60 atoms): 226 to 14,811 s each on 8 vCPUs (AMD EPYC, Intel Xeon).", "DD-RSH-CAM band edges of the host in our DFT code (3 atoms): 10 s on 16 vCPUs (AMD EPYC).", "HSE06 single point of a reference in our DFT code, 2 runs (1 to 4 atoms): 20 to 25 s each on 8 vCPUs (AMD EPYC).", "r²SCAN single point, with a search for lower states, in our DFT code, 3 runs (60 atoms): 41 to 145 s each on 8 vCPUs (AMD EPYC, Intel Xeon).", "r²SCAN single point of a reference in our DFT code, 2 runs (1 to 4 atoms): 3 s each on 8 vCPUs (AMD EPYC)."]}